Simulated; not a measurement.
{"formula": "HfTa3Cr8", "space_group": "P3m1", "property": "orbital make-up of the electronic states", "method": {"name": "r²SCAN, with Löwdin's projections of the states", "program": "our DFT code", "known_error": "In our tests on 61 crystals, our DFT code and VASP agreed within 0.05 eV on a centre and 1 point on a share nine times in ten, but another choice of orbitals often changes a share by 10 to 60% of itself, and typically moves a centre by 0.1 eV, or by 0.3 for an early metal's d and 0.7 for a metal's p."}, "notes": ["Our DFT code projects the states on free atoms' orbitals, made orthogonal by Löwdin's method, and our own script averages over energy, so counts and shares are approximate.", "A shell's centre is the mean energy of the middle 80% of its filled states, over all its element's atoms, and its marks are the means around their 10% and 90% points. Its count includes its share of the bonds, so a formally empty shell has one too.", "Energies are from the Fermi level, and states are counted down to −17 eV. A shell may have gaps between its marks, so its centre is a mean and needn't be a level. Weight in a distant band can pull a mark far out, and the centre too.", "Densities of states are of both spins, and are converged to about 5%, except beside narrow peaks and in dips. Those at the Fermi level are averaged over about 0.1 eV, so beside a steep edge they take in its tail.", "The rest of the states lies in shells that aren't named, such as most elements' outer s, or in no orbital, as between the atoms. Most metals' empty p shells aren't projected on, so their neighbours' counts and shares take in part of that weight.", "These states are calculated without spin–orbit coupling, which would split Hf 5d and Ta 5d.", "The remaining notes are on the crystal's structure and ground state.", "r²SCAN puts the magnetic metals Cr, Fe and Co too low in energy beside many of their compounds, so one that has been made can seem unstable, most of all where that element is among its competing phases."], "values": {"filled_shells": {"Hf 5d": {"electrons_per_atom": 3.1, "centre_eV": -2.22, "lower_mark_eV": -4.3, "upper_mark_eV": -0.9}, "Ta 5d": {"electrons_per_atom": 3.9, "centre_eV": -2.35, "lower_mark_eV": -4.2, "upper_mark_eV": -1.0}, "Cr 3d": {"electrons_per_atom": 5.2, "centre_eV": -2.02, "lower_mark_eV": -3.9, "upper_mark_eV": -0.7}}, "states_at_the_fermi_level_per_eV_per_atom": 0.64, "mean_states_per_eV_per_atom_in_ranges_from_the_fermi_level": {"−1.5 to 0 eV": 1.03, "−0.3 to 0 eV": 0.59, "0 to 0.3 eV": 0.81, "0 to 1.5 eV": 1.21}, "shares_at_the_fermi_level_percent": {"Cr 3d": 75, "Ta 5d": 13, "Hf 5d": 3, "the rest": 8}, "states_at_the_fermi_level_per_eV_per_atom_of_its_element": {"Hf 5d": 0.25, "Ta 5d": 0.33, "Cr 3d": 0.72}}, "structure": {"cell": {"a": 4.896, "c": 8.038}, "sites": [["Hf", "1a", 0, 0, 0], ["Ta", "1a", 0, 0, 0.3807], ["Ta", "1b", "1/3", "2/3", 0.4993], ["Ta", "1b", "1/3", "2/3", 0.8763], ["Cr", "1c", "2/3", "1/3", 0.4398], ["Cr", "1c", "2/3", "1/3", 0.9378], ["Cr", "3d", 0.4973, 0.5027, 0.1915], ["Cr", "3d", 0.836, 0.164, 0.6866]], "relaxed_in": "r²SCAN", "starting_structure": "a calculated one from the Alexandria database"}, "ground_state": {"method": "r²SCAN", "program": "our DFT code", "energy_above_hull_meV_per_atom": 78, "magnetic_order": "none"}, "notes_on_the_results": {"notes": ["Within 1.5 eV of the Fermi level the density of states, per eV and atom and averaged over about 0.1 eV, is highest (2.23) at the lower end of that range. Within 1.5 eV of the Fermi level it is lowest (0.56) at −0.10 eV."]}, "run_times": {"this_property": ["Our DFT code, r²SCAN single point with density of states (12 atoms, 405 k-points, 2,048-point k-mesh for the density of states): 46 s on 16 vCPUs (AMD EPYC)."]}}